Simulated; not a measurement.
{"formula": "SrPtZn", "space_group": "P4/nmm", "property": "orbital make-up of the electronic states", "method": {"name": "r²SCAN, with Löwdin's projections of the states", "program": "our DFT code", "known_error": "In our tests on 61 crystals, our DFT code and VASP agreed within 0.05 eV on a centre and 1 point on a share nine times in ten, but another choice of orbitals often changes a share by 10 to 60% of itself, and typically moves a centre by 0.1 eV, or by 0.3 for an early metal's d and 0.7 for a metal's p."}, "notes": ["Our DFT code projects the states on free atoms' orbitals, made orthogonal by Löwdin's method, and our own script averages over energy, so counts and shares are approximate.", "A shell's centre is the mean energy of the middle 80% of its filled states, over all its element's atoms, and its marks are the means around their 10% and 90% points. Its count includes its share of the bonds, so a formally empty shell has one too.", "In our tests against measurement (in arXiv:1505.05245 and arXiv:2007.11150), r²SCAN put the d states of Zn and Cd 1.6 to 3.2 eV too high.", "Energies are from the Fermi level, and states are counted down to −12 eV, or −17 for Zn 3d. A shell may have gaps between its marks, so its centre is a mean and needn't be a level. Weight in a distant band can pull a mark far out, and the centre too.", "Densities of states are of both spins, and are converged to about 5%, except beside narrow peaks and in dips. Those at the Fermi level are averaged over about 0.1 eV, so beside a steep edge they take in its tail.", "The empty d shell of Sr is projected on for the shares, and not for the counts.", "The d shell of Sr is wide enough to take in part of the neighbours' states, so its weight at the Fermi level can be too high.", "These states are calculated without spin–orbit coupling, which would split Pt 5d."], "caution": "Some of these results are doubtful; see the notes after them.", "structure": {"origin_choice": 2, "cell": {"a": 4.365, "c": 7.19}, "sites": [["Sr", "2c", 0.25, 0.25, 0.3364], ["Pt", "2c", 0.25, 0.25, 0.8036], ["Zn", "2a", 0.75, 0.25, 0]], "relaxed_in": "r²SCAN", "starting_structure": "a calculated one from the Alexandria database"}, "values": {"filled_shells": {"Pt 5d": {"electrons_per_atom": 9.5, "centre_eV": -2.94, "lower_mark_eV": -4.3, "upper_mark_eV": -2.3}, "Zn 3d": {"electrons_per_atom": 10.0, "centre_eV": -7.37, "lower_mark_eV": -7.6, "upper_mark_eV": -7.0}}, "states_at_the_fermi_level_per_eV_per_atom": 0.23, "mean_states_per_eV_per_atom_in_ranges_from_the_fermi_level": {"−1.5 to 0 eV": 0.38, "−0.3 to 0 eV": 0.3, "0 to 0.3 eV": 0.3, "0 to 1.5 eV": 0.52}, "shares_at_the_fermi_level_percent": {"Sr 4d": 27, "Pt 5d": 16, "the rest": 57}, "states_at_the_fermi_level_per_eV_per_atom_of_its_element": {"Sr 4d": 0.19, "Pt 5d": 0.11, "Zn 3d": 0.002}}, "ground_state": {"method": "r²SCAN", "program": "our DFT code", "energy_above_hull_meV_per_atom": 26, "magnetic_order": "none"}, "notes_on_the_results": {"notes": ["Within 1.5 eV of the Fermi level the density of states, per eV and atom and averaged over about 0.1 eV, is highest (0.69) at +1.10 eV. Within 1.5 eV of the Fermi level it is lowest (0.19) at −0.60 eV.", "The rest of the states lies in shells that aren't named, such as most elements' outer s, or in no orbital, as between the atoms. At the Fermi level it is so large that the named shells are a poor description. Most metals' empty p shells aren't projected on, so their neighbours' counts and shares take in part of that weight.", "The remaining notes are on the crystal's structure and ground state.", "The crystal lies 26 meV per atom above another structure of this formula, one from Alexandria in space group P6_3/mmc."]}, "run_times": {"this_property": ["Our DFT code, r²SCAN single point with density of states, 2 runs (6 atoms, 320 k-points, 2,025-point k-mesh for the density of states): 33 s each on 4 vCPUs (Intel Xeon).", "Of these, the runs added for the analysis of the shells (methods run: r²SCAN) used 2.2 vCPU-minutes.", "Of these, the runs added for the analysis of the Fermi level (methods run: r²SCAN) used 2.2 vCPU-minutes.", "A calculation may also rest on runs that weren't added for it."]}}